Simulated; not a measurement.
{"property": "core-level binding energies and their shifts (XPS)", "surface": "Si(111), with one CH₃ on each top Si atom", "species": "C2H4 (ethylene), after a reaction on the surface. It has become C3H7 (with CH3 from the slab, bonded to the surface's Si). Within the slab 1 Si–C bond opened.", "structure_from": "r²SCAN+rVV10 in our DFT code relaxed it, after a search with a learned potential. That search was for the whole adsorbate and met this product on the way, so other products may lie lower, and the barrier to it wasn't calculated. In that functional it lies at -0.91 eV from the clean slab and the free adsorbate.", "series": ["Core levels of the products of the adsorption of C2H4 on Si(111), changing how the surface is ended"], "slab": "The slab was cut from the bulk crystal, with 3 bilayers and an H-capped back. The lowest bilayer and its H are held. Here its cell has 54 Si, 40 H and 11 C in all, on 1.15 nm², which makes 0.87 of the added species per nm².", "definition": "A binding energy is the energy that takes one electron out of that atom's core shell, with the other electrons relaxed and the nuclei held, as in the main line of an X-ray photoelectron spectrum (XPS). It counts from the clean face's vacuum level, with the substrate's own lines held where they are on the clean face, as spectra are aligned in practice. A measured spectrum counts from the sample's Fermi level, and so lies several eV lower, so it's the distances between the lines here, the substrate's included, that compare with one. A shift is this line less the other, so that a positive one is a higher binding energy. Its initial-state part is the change in the depth of the shell's Kohn–Sham level without a hole, and its final-state part is the rest, which is negative where the hole is better screened. Satellites, multiplets and vibrations are left out.", "method": "Plane-wave PAW DFT in VASP 6.6.1, in r²SCAN, HSE06 and PBEsol, all on that one structure, with a cutoff of 450 eV, real-space projectors, Gaussian smearing of 0.05 eV, a shifted 2×2 mesh, and the Coulomb kernel cut off across the vacuum. The PAW files are Si_GW, H and C. Each energy is the difference of two self-consistent total energies, with and without the hole (ΔSCF). The hole is spherical and has no spin, and the rest of the core is frozen. The runs have no spin. The electron leaves the slab. Our own classical correction turns the thin slab, with a hole in every cell, into a thick solid with one hole. It treats the hole as a charge in a layered dielectric (after Komsa and Pasquarello, Phys. Rev. Lett. 110, 095505, 2013), whose permittivity is the slab's own answer to a field in r²SCAN. With a hole the bands' fillings are held, with few or no empty bands, so VASP's warnings of too few bands and of their order are expected. The energy is minimised until a step gains under 3 meV, or for at most 16 steps (twice, if those still gain over 30), in PBEsol from the ground state's orbitals, and then in each other functional from the last one's. That aims at the state which grows out of the ground state, though where the hole pulls an empty level down, electrons can drift into it. HSE06 took one point of that mesh, plus r²SCAN's change from there to the whole mesh. Charges are Bader's, from critic2, and count the hole's own. They're only a rough guide to a shift, since a hole makes its atom's basin swell, and the border between two atoms of one element moves easily. So a species' gain of Bader electrons overstates what the hole draws from the slab, most of all where its atom is bonded to the surface. A bond here is a distance within about 0.4 Å of the sum of two covalent radii.", "scale": "The calculation gives only differences, so each functional is made to match one measured line of each element, which no shift depends on: C 1s at 290.84 eV in CH4 gas (as given by Wang and Chong, 2025); Si 2p3/2 at 107.1 eV in SiH4 gas (our estimate from the 107.3 eV that Ozaki et al., 2016 give for Si 2p, which we take for the doublet's centre).", "known_errors": "Our lab check was on bare and ended faces of Si, Ge, diamond and SiC, small organic molecules on Si and Ge, and bare III–V faces. r²SCAN missed 31 measured shifts between two lines of one element in one sample by 0.12 eV on average, or 25% of their mean size (HSE06 by 0.12 eV and PBEsol by 0.14 eV), and by 0.6 at most, and had the right sign in 24 of the 25 of 0.2 eV or more. It missed 6 distances between lines of unlike elements by 0.17 eV on average, or 0.06% (HSE06 by 0.16 eV and PBEsol by 0.24 eV), and by 0.3 at most. In a change of those from one species or surface to another it missed by 0.23 eV, or 25% of the changes' mean size. That met our own marks. On the molecules by which we chose the PAW files, r²SCAN's shifts differed on average from those of all-electron PySCF, whose whole core relaxes, by 0.05 eV for C (1%; 10 molecules; 0.03 eV in the final-state part alone) and 0.18 eV for Si (7%; 6 molecules; 0.11 eV in the final-state part alone). In tests on a few insulators and semiconductors, a line moved by 0.03 eV on average and 0.16 at most with the holes twice as far apart, at the same coverage (21 holes, in PBEsol); by 0.03 eV on average and 0.10 at most with a thicker slab (9 holes, in PBEsol); by 0.01 eV on average and 0.08 at most with a finer k-mesh (15 holes, in PBEsol); by 0.03 eV on average and 0.13 at most with a cutoff of 600 eV and exact projectors (9 holes, in r²SCAN). No shift of a surface species from a free molecule was checked against measurements, and such a one also has the error of the face's vacuum level. The lines are for this coverage, and include the field of the species in the other cells. In three PBEsol tests outside metals, a quarter of the coverage moved a line by 0.14 to 0.37 eV, or 14 to 27% of the species' change to the vacuum level. A line also depends on its structure: bonds 0.02 Å shorter moved one molecule's Hf 4f by 0.22 eV.", "substrate": {"about": "Its own lines are of a hole on one atom near the clean slab's middle, which is only 5 Å under its outermost atoms, moved by their initial-state shifts to the mean of that element's atoms there.", "binding_energy_eV": {"Si 2p3/2": {"r²SCAN": 103.05, "HSE06": 103.15, "PBEsol": 103.2}}, "electronic_permittivity_in_the_slab's_middle_in_r²SCAN": 10.7, "change_of_the_vacuum_level_from_the_clean_face's_in_r²SCAN_eV": -0.03}, "lines": [{"line": "C 1s", "atom": "C1", "which_is": "C in C2H4, bonded to 2 H and C, and to Si of the surface", "atoms_like_it_with_itself": 1, "bond_lengths_ang": {"H": [1.09, 1.09], "C": [1.52], "surface Si": [1.92]}, "height_over_the_clean_face's_outermost_heavy_atom_ang": 0.0, "binding_energy_eV": {"r²SCAN": 288.01, "HSE06": 288.04, "PBEsol": 288.08}, "shifts": [{"from": "free C2H4's C bonded to 2 H and C", "eV": {"r²SCAN": -2.82, "HSE06": -2.81, "PBEsol": -2.85}, "initial-state_part_in_r²SCAN_eV": -0.3, "final-state_part_in_r²SCAN_eV": -2.52}], "in_r²SCAN": {"bader_charge_without_and_with_the_hole_e": [-0.64, -1.38], "species'_gain_of_bader_electrons_with_the_hole": 0.47, "correction_for_the_hole's_images_already_included_eV": 2.73}}, {"line": "C 1s", "atom": "C2", "which_is": "C in C2H4, bonded to 2 H and C, and to C of the surface", "atoms_like_it_with_itself": 1, "bond_lengths_ang": {"H": [1.09, 1.09], "C": [1.52], "surface C": [1.52]}, "height_over_the_clean_face's_outermost_heavy_atom_ang": 1.1, "binding_energy_eV": {"r²SCAN": 288.93, "HSE06": 288.96, "PBEsol": 288.97}, "shifts": [{"from": "free C2H4's C bonded to 2 H and C", "eV": {"r²SCAN": -1.9, "HSE06": -1.89, "PBEsol": -1.96}, "initial-state_part_in_r²SCAN_eV": -0.04, "final-state_part_in_r²SCAN_eV": -1.86}], "in_r²SCAN": {"bader_charge_without_and_with_the_hole_e": [0.05, -1.08], "species'_gain_of_bader_electrons_with_the_hole": 0.75, "correction_for_the_hole's_images_already_included_eV": 2.97}}, {"line": "Si 2p3/2", "atom": "Si3", "which_is": "surface Si bonded to 3 Si, and to C of the species", "atoms_like_it_with_itself": 1, "bond_lengths_ang": {"Si": [2.36, 2.36, 2.36], "species C": [1.92]}, "height_over_the_clean_face's_outermost_heavy_atom_ang": -1.9, "binding_energy_eV": {"r²SCAN": 103.29, "HSE06": 103.37, "PBEsol": 103.4}, "shifts": [{"from": "the substrate's own line", "eV": {"r²SCAN": 0.24, "HSE06": 0.23, "PBEsol": 0.2}, "initial-state_part_in_r²SCAN_eV": 0.05, "final-state_part_in_r²SCAN_eV": 0.19}], "in_r²SCAN": {"bader_charge_without_and_with_the_hole_e": [0.74, -0.79], "correction_for_the_hole's_images_already_included_eV": 2.5}}, {"line": "C 1s", "atom": "C4", "which_is": "surface C bonded to 3 H, and to C of the species", "atoms_like_it_with_itself": 1, "bond_lengths_ang": {"H": [1.09, 1.09, 1.09], "species C": [1.52]}, "height_over_the_clean_face's_outermost_heavy_atom_ang": 2.5, "binding_energy_eV": {"r²SCAN": 289.25, "HSE06": 289.26, "PBEsol": 289.25}, "in_r²SCAN": {"bader_charge_without_and_with_the_hole_e": [0.03, -1.09], "correction_for_the_hole's_images_already_included_eV": 3.29}}], "agreement_of_the_functionals": {"shifts_whose_sign_they_agree_on": 3, "shifts_whose_sign_they_disagree_on": 0, "their_mean_span": "0.05 eV, or 3% of the shifts' mean size"}, "clean_face's_top_atoms'_binding_energies_in_r²SCAN_eV": ["C bonded to 3 H and Si, 0.0 Å deep: 288.08", "Si bonded to C and 3 Si, 1.9 Å deep: 103.33", "Si bonded to 4 Si, 2.7 Å deep: 102.95"], "structure": {"about": "In Å, with z along the outward normal. The atoms with lines are numbered, and the rest of the species and the slab's nearest atoms follow.", "cell_ang": [[11.531, 0.0, 0.0], [-5.766, 9.986, 0.0], [0.0, 0.0, 24.0]], "atoms": ["C1 0.00 0.00 0.00", "C2 0.58 0.95 1.04", "Si3 0.08 0.31 -1.89", "C4 0.61 0.31 2.43", "H 0.01 1.87 1.08", "H 1.59 1.24 0.76", "H 0.48 -0.98 0.13", "H -1.06 -0.17 0.23", "H -0.40 0.02 2.74", "H 1.22 -0.59 2.43", "H 1.01 1.00 3.18", "H -1.35 2.85 0.36", "H 3.05 -0.13 0.36", "H -1.42 -2.18 0.41", "H 2.71 3.06 0.40", "H 1.05 3.65 0.38", "H -3.21 -0.53 0.37", "H 2.38 -2.15 0.39", "H 1.00 -3.24 0.34", "Si 2.00 1.43 -2.67", "Si -1.83 1.44 -2.71", "Si 0.08 -1.89 -2.74", "C 2.01 -3.08 -0.04", "H 4.18 1.22 0.41", "H -3.26 1.23 0.36", "C 2.04 3.80 -0.04", "C 3.99 0.24 -0.03", "C -3.74 0.33 -0.02", "C -1.89 3.70 -0.05", "C -1.87 -3.07 -0.03", "H -1.44 4.61 0.34", "Si 2.00 -3.01 -1.95"]}, "run_times": ["the ground state of a slab in VASP, in PBEsol and then r²SCAN, with its answer to a field (105 atoms): 499 s on 16 vCPUs (AMD EPYC).", "the ground state of a slab in VASP, in PBEsol and then r²SCAN and then HSE06 (105 atoms): 845 s on 16 vCPUs (AMD EPYC).", "a core hole of a slab in VASP, in PBEsol and then r²SCAN, 4 runs (105 atoms): 233 to 368 s each on 16 vCPUs (AMD EPYC, Intel Xeon).", "a core hole of a slab in VASP, in PBEsol and then r²SCAN and then HSE06, 4 runs (105 atoms): 400 to 435 s each on 16 vCPUs (AMD EPYC, Intel Xeon)."]}